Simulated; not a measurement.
{"formula": "KIr4O8", "space_group": "I4/m", "property": "optical response and colour of a metal", "method": {"name": "r²SCAN", "program": "dft", "known_error": "In our tests on 21 metals, its reflectance near 633 nm missed the measured one by 4 percentage points in the median, but by 19 to 28 in copper, TiN and AuAl₂, and in an earlier test by 38 in VN."}, "notes": ["The spectrum is that of independent particles, without local fields or spin–orbit coupling. The free electrons' damping isn't calculated, but taken as 0.1 eV. The transitions between bands are smeared by 0.1 eV, and their lifetimes, which would smooth peaks and dips, are left out.", "A reflectance is a flat surface's at normal incidence, and the colour is that of its mirror reflection in daylight. They and ε are means over polarisations. The film is free-standing and has that mean ε, and the sunlight is AM1.5G. The sphere is far smaller than the wavelength, and a value for a range is a mean over photon energy. The dip is the lowest clear local minimum from 390 to 750 nm, and its place is only rough.", "These are the figures of the magnetic order that is given, and can change much with that order. The plasma energy and colour can be far off if the moments are false.", "The lowest plasmon is taken as the first energy at which ε₁ rises through zero with an ε₂ under 2, or under 5 if that zero is sharp. The strongest peak of energy loss can lie far higher. Over 8 eV ε₁ often grazes zero, so the plasmon can be many eV wide, and another zero could have counted. Its energy hasn't been tested against measurement.", "The remaining notes are on the crystal's structure and ground state.", "Without a U, r²SCAN can turn an insulating oxide or halide with moments into a metal.", "The magnetic orders were compared without spin–orbit coupling, which is strong on Ir, and can change which is lowest.", "r²SCAN can give a metal moments that are too large, or that the real one lacks, and can choose the wrong order."], "caution": "The crystal's structure or ground state is in some doubt; see the notes after the results.", "structure": {"cell": {"a": 9.981, "c": 3.183}, "sites": [["K", "2a", 0, 0, 0], ["Ir", "8h", 0.1473, 0.3321, 0], ["O", "8h", 0.0481, 0.657, 0], ["O", "8h", 0.299, 0.6508, 0]], "relaxed_in": "r²SCAN", "starting_structure": "a measured one from the Crystallography Open Database"}, "values": {"unscreened_plasma_energy_of_free_electrons_eV": 1.19, "least_unscreened_plasma_energy_over_polarisations_eV": 0.91, "polarisation_of_plasmon_and_onset": "along c", "lowest_plasmon_eV": 21.49, "interband_onset_eV": null, "reflectance_percent": {"450 nm": 15, "550 nm": 14, "633 nm": 25, "650 nm": 28}, "permittivity_at_633_nm": {"ε1": 1.1, "ε2": 4.5}, "dip_in_reflectance": {"wavelength_nm": 570, "reflectance_percent": 13}, "interband_ε2": {"0.5 eV": 1.3, "0.75 eV": 5.5, "1 eV": 6.5, "1.25 eV": 7.5, "1.5 eV": 10, "2 eV": 3.9, "3 eV": 1.3, "5 eV": 5.3}, "colour_CIELAB": {"L*": 46, "a*": 12, "b*": -1, "C*": 12}, "sunlight_absorbed_by_an_opaque_piece_percent": 73, "daylight_through_a_10_nm_film_percent": 76, "width_of_hyperbolic_range_eV": 0.04, "absorption_of_a_small_sphere_in_water_um2_per_um3": {"400 to 700 nm": 11, "700 to 1350 nm": 6.7}, "mean_interband_ε2_from_800_to_2500_nm": 6.5}, "ground_state": {"method": "r²SCAN", "program": "dft", "energy_above_hull_meV_per_atom": 15, "magnetic_order": "ferromagnetic", "kind_of_order_is_decided_in_this_method": false}, "notes_on_the_results": {"notes": ["The free electrons' plasma energy is 1.19 eV (0.9 across c and 1.6 along c). The plasmon is given for light polarised along c, where the crystal conducts best. That polarisation's ε₁ first rises through zero at 0.46 eV, but with an ε₂ of 2.9 that is too damped to count as a plasmon. With such a loss a zero counts only if its width is under a fifth of its energy, and this one's width is 0.10 eV, which depends on the assumed damping. The lowest zero that is sharp, or has little loss, is the plasmon at 21.49 eV.", "Up to 8 eV, the mean ε₂ of the transitions between bands has local peaks of 10 at 1.5 eV, 5.1 at 3.7 eV, 5.5 at 5.1 eV and 8.0 at 7.2 eV. For light polarised along c, the ε₂ of the transitions between bands is already over 1 at 0.3 eV, the lowest energy that is looked at, so no onset is given. But it falls under 1 higher up. Counting only energies below 5 eV, it stays there longest from 0.37 eV, and that stretch ends at 0.71 eV. A clear window, in which it stays under 1 just above the plasmon, is looked for only where the plasmon lies under 5 eV.", "Between 0.5 and 5 eV, a small sphere of it in water absorbs with its most prominent peak at 1.93 eV, where its cross-section for each volume is 23 μm² per μm³ and ε is 0.98 + 5.1i. The sphere's plasmon needs ε₁ near −3.5 and a small ε₂.", "From 7.53 eV to 8 eV, the highest that is looked at, ε₁ is negative for one polarisation and positive for another, and that is the widest of several such stretches. But to count as hyperbolic it has to be larger in size than ε₂ in both, and no such range is 0.05 eV wide. Within that stretch it comes nearest at 7.70 eV, where ε is 0.92 + 5.4i across c and −1.3 + 7.6i along c.", "The remaining notes are on the crystal's structure and ground state.", "The magnetic order is undecided, since the lowest states are too close to rank with confidence.", "Spin–orbit coupling takes the ground state's largest spin moment from 0.34 to 0.17 μB."]}, "run_times": {"this_property": ["r²SCAN single point with independent-particle optics (13 atoms, 648 k-points, 71 empty bands, spin-polarised): 24 min on 16 vCPUs (AMD EPYC)."]}}